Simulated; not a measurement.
{"formula": "C15H14FNO2", "space_group": "P-1", "property": "orbital make-up of the electronic states", "method": {"name": "r²SCAN+rVV10, with Löwdin's projections of the states", "program": "our DFT code", "known_error": "In our tests on 61 crystals, our DFT code and VASP agreed within 0.05 eV on a centre and 1 point on a share nine times in ten, but another choice of orbitals often changes a share by 10 to 60% of itself, and typically moves a centre by 0.1 eV, or by 0.3 for an early metal's d and 0.7 for a metal's p."}, "notes": ["Our DFT code projects the states on free atoms' orbitals, made orthogonal by Löwdin's method, and our own script averages over energy, so counts and shares are approximate.", "A shell's centre is the mean energy of the middle 80% of its filled states, over all its element's atoms, and its marks are the means around their 10% and 90% points. Its count includes its share of the bonds, so a formally empty shell has one too.", "Energies are from the valence-band top, and states are counted down to −12 eV. A shell may have gaps between its marks, so its centre is a mean and needn't be a level. Weight in a distant band can pull a mark far out, and the centre too.", "The shares of the highest filled and the lowest empty state are means over any states that are degenerate with them. Those within 0.3 eV can differ, since a flatter band nearby can outweigh that state.", "The rest of the states lies in shells that aren't named, such as most elements' outer s, or in no orbital, as between the atoms.", "The remaining notes are on the crystal's structure and ground state.", "In a crystal of molecules, the gap in r²SCAN+rVV10 was typically 35 to 45% narrower than by G₀W₀ in our tests."], "caution": "Some of these results are doubtful; see the notes after them.", "values": {"filled_shells": {"C 2p": {"electrons_per_atom": 2.7, "centre_eV": -5.1, "lower_mark_eV": -9.5, "upper_mark_eV": -1.1}, "H 1s": {"electrons_per_atom": 0.6, "centre_eV": -6.07, "lower_mark_eV": -10.2, "upper_mark_eV": -3.2}, "O 2p": {"electrons_per_atom": 4.7, "centre_eV": -3.99, "lower_mark_eV": -8.4, "upper_mark_eV": -0.6}, "N 2p": {"electrons_per_atom": 3.4, "centre_eV": -6.44, "lower_mark_eV": -11.0, "upper_mark_eV": -1.6}, "F 2p": {"electrons_per_atom": 5.3, "centre_eV": -6.21, "lower_mark_eV": -9.5, "upper_mark_eV": -3.5}}, "shares_within_0.3_eV_of_the_valence_band_top_percent": {"C 2p": 69, "O 2p": 24, "N 2p": 3, "F 2p": 2, "H 1s": 1, "the rest": 2}, "shares_within_0.3_eV_of_the_conduction_band_bottom_percent": {"C 2p": 69, "N 2p": 19, "O 2p": 6, "H 1s": 2, "the rest": 3}, "shares_of_the_highest_filled_state_percent": {"C 2p": 72, "O 2p": 25, "H 1s": 2, "the rest": 2}, "shares_of_the_lowest_empty_state_percent": {"C 2p": 69, "N 2p": 17, "O 2p": 9, "H 1s": 2, "F 2p": 1, "the rest": 3}}, "structure": {"cell": {"a": 7.16, "b": 9.365, "c": 10.068, "alpha": 66.65, "beta": 74.77, "gamma": 83.58}, "sites": [["C", "2i", 0.0617, 0.2396, 0.4278], ["C", "2i", 0.0931, 0.307, 0.5206], ["C", "2i", 0.2158, 0.1697, 0.3564], ["C", "2i", 0.1997, 0.2917, 0.8096], ["C", "2i", 0.2024, 0.807, 0.9008], ["C", "2i", 0.2138, 0.6436, 0.9404], ["C", "2i", 0.2599, 0.0221, 0.9684], ["C", "2i", 0.2631, 0.8606, 0.9985], ["C", "2i", 0.2754, 0.5413, 0.0619], ["C", "2i", 0.277, 0.3069, 0.5444], ["C", "2i", 0.3236, 0.7541, 0.1254], ["C", "2i", 0.3123, 0.3754, 0.648], ["C", "2i", 0.3307, 0.597, 0.157], ["C", "2i", 0.3986, 0.165, 0.3824], ["C", "2i", 0.4273, 0.2326, 0.4755], ["H", "2i", -0.0278, 0.3608, 0.5755], ["H", "2i", 0.0809, 0.7592, 0.5912], ["H", "2i", 0.0592, 0.1136, 0.2531], ["H", "2i", 0.0478, 0.3272, 0.8198], ["H", "2i", 0.1714, 0.0762, 0.7855], ["H", "2i", 0.2544, 0.3204, 0.8873], ["H", "2i", 0.279, 0.4178, 0.0852], ["H", "2i", 0.2997, 0.0631, 0.0445], ["H", "2i", 0.2694, 0.4982, 0.6153], ["H", "2i", 0.3623, 0.8003, 0.198], ["H", "2i", 0.3762, 0.5143, 0.2541], ["H", "2i", 0.4673, 0.37, 0.6423], ["H", "2i", 0.5167, 0.106, 0.3318], ["H", "2i", 0.4297, 0.7742, 0.5041], ["O", "2i", 0.1432, 0.899, 0.7859], ["O", "2i", 0.1958, 0.1067, 0.2613], ["N", "2i", 0.2093, 0.1248, 0.8513], ["F", "2i", 0.1574, 0.5905, 0.8505]], "relaxed_in": "r²SCAN+rVV10", "starting_structure": "a measured one from the Crystallography Open Database"}, "ground_state": {"method": "r²SCAN+rVV10", "program": "our DFT code", "energy_above_hull_meV_per_atom": 218, "magnetic_order": "none"}, "notes_on_the_results": {"notes": ["What a shell has below the lowest energy that is counted, as in the 2s bands of N, O and F, is left out, so its count can be short. That limit may run through a band here, so the marks and centres of H 1s and N 2p may depend on it.", "The remaining notes are on the crystal's structure and ground state.", "Its volume ends 8% smaller than in the measured structure from which it began. The calculation leaves out thermal and zero-point expansion."]}, "run_times": {"this_property": ["Our DFT code, r²SCAN+rVV10 single point with density of states (66 atoms, 36 k-points, 392-point k-mesh for the density of states): 7.3 min on 16 vCPUs (Intel Xeon)."]}}